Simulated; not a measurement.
{"formula": "ZrAu2Al2", "space_group": "P4/nmm", "property": "Mössbauer parameters", "of": {"nucleus": "197Au"}, "method": {"name": "r²SCAN", "program": "dft", "known_error": "Those of linear gold(I) were 11 to 38% too small, and those of square-planar gold(III) up to 1.9 mm/s off, most of all where the measured one is near zero."}, "notes": ["Spin–orbit coupling is left out, which can move the gradients at and beside Au. In our tests it moved some heavy elements' by next to nothing, and Bi's in Bi₂Se₃ by over half.", "The line was fitted to shifts from −1.47 to +2.45 mm/s, so one outside that range may be further off."], "values": {"sites": {"Au1": {"isomer_shift_mm_per_s": null, "quadrupole_splitting_mm_per_s": -1.15, "Vzz_1e21_V_per_m2": -10.8, "asymmetry": 0, "Vzz_axis": "along c"}, "Au2": {"isomer_shift_mm_per_s": null, "quadrupole_splitting_mm_per_s": 0.5, "Vzz_1e21_V_per_m2": 4.69, "asymmetry": 0, "Vzz_axis": "along c (towards a neighbouring Al)"}}}, "structure": {"origin_choice": 2, "cell": {"a": 4.102, "c": 10.784}, "sites": [["Zr", "2c", 0.25, 0.25, 0.2448], ["Au", "2a", 0.75, 0.25, 0], ["Au", "2c", 0.25, 0.25, 0.6395], ["Al", "2b", 0.75, 0.25, 0.5], ["Al", "2c", 0.25, 0.25, 0.8612]], "relaxed_in": "r²SCAN", "starting_structure": "a calculated one from the Alexandria database"}, "ground_state": {"method": "r²SCAN", "program": "dft", "energy_above_hull_meV_per_atom": 53, "magnetic_order": "none"}, "notes_on_the_results": {"notes": ["The parameters are for atoms at rest. Velocities are for the γ ray of 77.3 keV. The splitting has the sign of eQVzz, for the ground level's tabulated quadrupole moment Q of +547 mb (Stone, IAEA, INDC(NDS)-0833, 2021). A site's number counts its element's sites in the structure's order.", "At Au1 the isomer shift comes out as +3.24 mm/s.", "At Au2 the isomer shift comes out as +5.35 mm/s.", "By Löwdin's projections in the DFT code, Au1's d orbitals hold 9.59 electrons, and dxy + dx²−y² − (dxz + dyz)/2 − dz² is +0.03, with z along the axis of Vzz; Au2's d orbitals hold 9.52 electrons, and dxy + dx²−y² − (dxz + dyz)/2 − dz² is +0.02, with z along the axis of Vzz. These counts move charge from anions to cations, so they compare only between sites with like neighbours, and to about 0.03 electron. A positive imbalance makes Vzz more positive, but uneven p orbitals, which aren't counted, often outweigh it.", "The isomer shift is against a source in Pt, from the density at the nucleus by a straight line that is fitted to the measured shifts of 12 sites. It misses those by nearly a fifth of their range, so the shift isn't given as a value."]}, "run_times": {"this_property": ["r²SCAN single point with electric field gradients (10 atoms, 2,250 k-points): 2.2 min on 4 vCPUs (Intel Xeon).", "r²SCAN single point with electric field gradients on a coarser k-mesh as a check (10 atoms, 968 k-points): 32 s on 4 vCPUs (Intel Xeon).", "r²SCAN single point (10 atoms, 486 k-points): 21 s on 4 vCPUs (AMD EPYC).", "Together these used 12 vCPU-minutes."]}}